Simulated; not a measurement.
{"formula": "NiWO4", "space_group": "P2/c", "property": "the optical frequencies, with the atoms that move in each", "method": {"name": "lattice dynamics at Γ, starting from the crystal as relaxed in LDA", "program": "our DFT code", "run_in": "LDA", "as_run": ["Our DFT code calculated the vibrations at Γ by perturbation theory in LDA, for the relaxed crystal, in its magnetic order."], "in_general": "The harmonic frequencies at the zone centre of the primitive cell are calculated in the ground state's own method and magnetic order, for a metal or an insulator. They leave out the longitudinal shift, anharmonicity and the rest of the zone, so they can't show that a crystal is stable. Against 15 or more crystals' measurements, r²SCAN's and HSE06's highest frequency was typically 2 or 3% off, more if soft. Our DFT code gives the force constants, or VASP the forces on displaced atoms, from which our own scripts take them. The scripts impose the crystal's symmetry and the acoustic sum rule, and find the modes."}, "notes": ["Our DFT code calculated the vibrations at Γ by perturbation theory in LDA, for the relaxed crystal, in its magnetic order."], "values": {"lowest_optical_vibration_at_Γ_in_cm⁻¹": 109, "highest_vibration_at_Γ_without_the_longitudinal_shift_in_cm⁻¹": 826}, "structure": {"cell": {"a": 4.45, "b": 5.541, "c": 4.848, "beta": 89.83}, "sites": [["Ni", "2e", 0, 0.152, 0.25], ["W", "2f", 0.5, 0.6772, 0.25], ["O", "4g", 0.235, 0.1182, 0.5903], ["O", "4g", 0.2722, 0.3894, 0.0747]], "relaxed_in": "LDA", "starting_structure": "a measured one from the Crystallography Open Database"}, "notes_on_the_results": {"notes": ["Optical vibrations at Γ in cm⁻¹, each with the element that has the largest share of its kinetic energy: 109 (91% W), 146 (76% W), 180 (65% W), 190 (48% Ni), 214 (78% Ni), 230 (58% O), 236 (73% O), 244 (66% Ni), 259 (77% Ni), 269 (72% O), 291 (60% O), 316 (51% Ni), 326 (98% O), 338 (86% O), 341 (84% O), 352 (95% O), 352 (68% O), 382 (97% O), 408 (90% O), 421 (97% O), 463 (98% O), 479 (97% O), 500 (97% O), 505 (99% O), 545 (88% O), 552 (98% O), 653 (97% O), 664 (97% O), 681 (97% O), 712 (92% O), 759 (94% O), 812 (99% O), 826 (97% O). In a polar crystal these are the transverse frequencies.", "Each element's frequency in cm⁻¹, if one of its atoms moved in every primitive cell, all in step, with the other atoms held, as a root mean square over sites and directions: Ni 253, W 233 and O 513. The root mean square of all the frequencies at Γ, with the three acoustic ones as zero, is 442 cm⁻¹."]}, "run_times": {"this_calculation": ["Our DFT code, LDA DFPT Γ-point phonons with their ground state (24 atoms, 150 k-points, spin-polarised): 44 min on 16 vCPUs (AMD EPYC)."]}}